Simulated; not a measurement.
{"formula": "Ta2Pd3S8", "space_group": "Pbam", "property": "relaxed structure and formation energy", "method": {"name": "r²SCAN", "program": "dft", "known_error": "On compounds other than oxides and halides in our tests, it missed measured formation enthalpies by 0.06 eV per atom and volumes by 1.6% on average. Its competing phases and elements may have used any of our builds. Put on one zero, their energies agreed within 0.13 meV per atom in nine of ten, but about one magnetic run in fifty ended in another state."}, "notes": ["A learned potential took the relaxation's first steps, and DFT finished it. No distortion of lower symmetry was looked for, except any that an order of spins or orbitals brings, so the crystal may be unstable against one.", "The values with spin–orbit coupling rest on a further run, with no atom moved. All the others leave it out.", "The hull is built from a list of measured and predicted phases of these elements, in the same method. Most of those were relaxed by a learned potential and then loosely by DFT, which in a few left the potential's cell as it was.", "In our tests the cohesive energies of 22 transition metals missed by 0.4 eV per atom on average, and a compound carries its elements' errors in proportion.", "A label such as Pd1 counts that element's sites, in the structure's order.", "The formation energy is relative to fcc Pd (ferromagnetic in r²SCAN, unlike the real metal; the moments lower that metal by about 10 meV per Pd atom), bcc Ta and orthorhombic S₈.", "Our list of phases has no other structure of this formula, so none was compared."], "structure": {"cell": {"a": 10.639, "b": 14.773, "c": 3.452}, "sites": [["Pd", "2a", 0, 0, 0], ["Pd", "4g", 0.1391, 0.2758, 0], ["Ta", "4h", 0.1994, 0.8776, 0.5], ["S", "4g", 0.0341, 0.8441, 0], ["S", "4g", 0.2202, 0.9982, 0], ["S", "4h", 0.0724, 0.3737, 0.5], ["S", "4h", 0.2349, 0.7152, 0.5]], "relaxed_in": "r²SCAN", "before_relaxation": {"source": "a guess, made by putting other elements into another crystal's structure, and relaxing or resizing it with learned potentials", "space_group": "Pbam", "cell": {"a": 10.707, "b": 14.849, "c": 3.47}, "sites": [["Pd", "2a", 0, 0, 0], ["Pd", "4g", 0.1398, 0.2738, 0], ["Ta", "4h", 0.1975, 0.8757, 0.5], ["S", "4g", 0.0339, 0.8442, 0], ["S", "4g", 0.2189, 0.9948, 0], ["S", "4h", 0.076, 0.3714, 0.5], ["S", "4h", 0.2345, 0.7149, 0.5]]}}, "values": {"formation_energy_eV_per_atom": -0.833, "energy_above_hull_meV_per_atom": 0, "cohesive_energy_eV_per_atom": 4.82, "band_gap_eV": 1.05, "gap_is_direct": false, "least_direct_gap_eV": 1.2, "density_g_per_cm3": 5.74, "volume_Å3_per_atom": 20.87, "magnetic_order": "none", "formation_energy_with_spin_orbit_eV_per_atom": -0.83, "band_gap_with_spin_orbit_eV": 1.05, "least_direct_gap_with_spin_orbit_eV": 1.19, "dimensions_of_bonding": 3, "is_polar": false, "nearest_neighbours_Å": {"Pd–S": 2.33, "Ta–S": 2.43}, "neighbours": {"Pd1": "4 S (2 at 2.33 and 2 at 2.34 Å) and 4 Ta at 3.28 Å [PdS₄ square, angles 80 to 100°]", "Pd2": "5 S (4 at 2.36 and 1 at 2.56 Å) and 2 Ta at 2.86 Å", "Ta": "6 S (2 at 2.43, 2 at 2.49 and 2 at 2.51 Å) and 4 Pd (2 at 2.86 and 2 at 3.28 Å) [TaS₆ trigonal prism]", "S1": "2 Pd at 2.33 and 2.56 Å and 2 Ta at 2.51 Å", "S2": "1 Pd at 2.34 Å and 2 Ta at 2.49 Å", "S3 and S4": "2 Pd at 2.36 Å and 1 Ta at 2.43 Å"}, "shortest_distances_of_other_pairs_Å": {"Pd–Pd": 3.45, "Ta–Ta": 3.45}, "lowest_mixture_of_other_formulas": [{"formula": "Ta2PdS6", "space_group": "C2/m", "share_of_atoms": 0.692, "formation_energy_eV_per_atom": -0.977, "structure_is_from": "the Materials Project"}, {"formula": "PdS", "space_group": "P4_2/m", "share_of_atoms": 0.308, "formation_energy_eV_per_atom": -0.467, "structure_is_from": "the Materials Project"}], "energy_above_that_mixture_meV_per_atom": -13}, "notes_on_the_results": {"notes": ["Through its 4 S, Pd1 shares edges with 4 Ta, and corners with 2 Pd (Pd–S–Pd 125°). Through its 5 S, Pd2 shares edges with 2 Pd and 2 Ta, and corners with 1 Pd (Pd–S–Pd 125°) and 2 Ta. Through its 6 S, Ta shares edges with 4 Pd and 2 Ta, and corners with 2 Pd.", "The relaxed crystal is itself among the listed phases, one built by analogy with a form of Ta₂Pt₃S₈.", "No moments survive from a start with parallel spins.", "The band gap is indirect, from the zone-boundary point k = (0, 0.5, 0) to a point near k = (0, 0, 0.22). The least direct gap lies at a point near k = (0.09, 0, 0). Here k is in the reciprocal axes of the conventional cell.", "At its size, the gap in r²SCAN is typically 20 to 40% too narrow, by our tests, and can be under half the real one."]}, "run_times": {"relaxation_and_ground_state": ["The learned potential PET-MAD, first guess at the structure, which DFT may not use (26 atoms): 16 s on 4 vCPUs (AMD EPYC).", "r²SCAN single point, 2 runs (26 atoms): 19 s (12 k-points) and 47 s (20 k-points, spin-polarised) on 4 vCPUs (AMD EPYC).", "r²SCAN single point (26 atoms, 72 k-points): 16 s on 16 vCPUs (AMD EPYC).", "r²SCAN relaxation (26 atoms, 20 k-points, 7 steps): 10 s on 16 vCPUs (AMD EPYC).", "r²SCAN single point with band energies, 3 runs (26 atoms, 20 k-points): from 11 s (bands at 14 k-points) to 16 s (bands at 42 k-points) on 16 vCPUs (AMD EPYC), summing to 42 s.", "r²SCAN+SOC single point with band energies (26 atoms, 12 k-points, bands at 13 k-points): 36 s on 16 vCPUs (AMD EPYC).", "Together these used 33 vCPU-minutes."]}}